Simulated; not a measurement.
{"formula": "Ta3N5", "space_group": "Cmcm", "property": "the electronic and static permittivities, Born charges and optical vibrations at Γ", "method": {"name": "the dielectric response, starting from the crystal as relaxed in r²SCANh", "program": "our DFT code", "run_in": "r²SCANh", "by_quantity": ["birefringence: r²SCANh, of the electrons alone, at long wavelengths; in size", "refractive index: r²SCANh, of the electrons alone, at long wavelengths"], "in_general": "Perturbation theory gives the electronic permittivity and, except in most magnets, the Born charges. Where it can't take the ground state's functional, another stands in. Harmonic vibrations give the ions' part. Against measurements, r²SCAN's electronic permittivity was typically 5% off (HSE06's 2%), at worst 31% high or 66% low, and the top frequency 3%. Across 120 crystals, r²SCAN's static permittivity was typically 4% off below 20, and 21% above. Our DFT code gives the electrons' response and force constants. A repeat uses VASP. Our own scripts take slopes where runs give only forces or Berry phases, impose symmetry and sum rules, find the modes, and apply Gonze and Lee's formulas.", "caveats": ["Our DFT code calculated the response to a field and the vibrations at Γ by perturbation theory in r²SCANh, for the relaxed crystal. The force constants come from a coarser k-mesh than usual, and are corrected by the change that r²SCAN shows between the two. The field's k-mesh was a little too coarse. So the response is corrected by two thirds of the change that r²SCAN shows from that mesh to a converged one, since HSE06's electronic permittivity changed by about that share in our tests.", "Those differ slightly, which adds to the error of any difference between the runs, and can by itself fail a check."]}, "structure": {"cell": {"a": 3.863, "b": 10.246, "c": 10.281}, "sites": [["Ta", "4c", 0, 0.1964, 0.25], ["Ta", "8f", 0, 0.1334, 0.5601], ["N", "4c", 0, 0.763, 0.25], ["N", "8f", 0, 0.0469, 0.1185], ["N", "8f", 0, 0.3075, 0.0742]], "relaxed_in": "r²SCANh", "starting_structure": "a measured one from the Crystallography Open Database"}, "values": {"electronic_permittivity": 8.66, "static_permittivity": 40.2, "refractive_index": 2.943, "birefringence": 0.089, "lowest_optical_vibration_at_Γ_in_cm⁻¹": 89, "highest_vibration_at_Γ_without_the_longitudinal_shift_in_cm⁻¹": 911, "highest_vibration_at_Γ_with_the_longitudinal_shift_in_cm⁻¹": 975}, "notes_on_the_results": {"notes": ["Our DFT code calculated the response to a field and the vibrations at Γ by perturbation theory in r²SCANh, for the relaxed crystal. The force constants come from a coarser k-mesh than usual, and are corrected by the change that r²SCAN shows between the two. The field's k-mesh was a little too coarse. So the response is corrected by two thirds of the change that r²SCAN shows from that mesh to a converged one, since HSE06's electronic permittivity changed by about that share in our tests. Uncorrected, its mean is 8.38.", "Electronic permittivity ε∞, with the ions held: 8.73 along a, 8.89 along b and 8.36 along c, with a mean of 8.66. Well below the gap and above the vibrations, the mean gives a refractive index of 2.943, and the birefringence is 0.089.", "Born charges in e, as means over directions: Ta1 +7.38 (principal values +6.54, +6.99 and +8.61), Ta2 +6.77 (principal values +5.50, +6.97 and +7.84), N1 −4.29 (principal values −6.19, −4.06 and −2.64), N2 −4.02 (principal values −6.78, −4.20 and −1.08), N3 −4.29 (principal values −6.29, −3.58 and −3.01).", "Static permittivity, with the ions free and the cell held: 31.2 along a, 36.1 along b and 53.3 along c, with a mean of 40.2. Of the 31.5 that the ions add to the mean, 6.32 comes from the vibration at 468 cm⁻¹ (kinetic energy 94% N), 6.30 from that at 325 cm⁻¹ (92% N) and 6.01 from that at 279 cm⁻¹ (86% N and 14% Ta). The lowest vibration that adds 0.1 or more is at 91 cm⁻¹ (93% Ta), and adds 3.08. The polar vibrations' mean frequency, weighted by what each adds and taken over inverse squares, is 219 cm⁻¹.", "Optical vibrations at Γ, without the longitudinal shift, run from 89 to 911 cm⁻¹, and number 45. The lowest one's kinetic energy is 93% Ta, and the highest one's 100% N. With the field that a long polar wave brings, the highest frequency in any direction is 975 cm⁻¹."]}, "run_times": {"this_calculation": ["Our DFT code, r²SCANh DFPT Γ-point phonons with their ground state (16 atoms, 24 k-points): 12 min on 16 vCPUs (AMD EPYC).", "Our DFT code, r²SCAN DFPT Γ-point phonons with their ground state, 2 runs (16 atoms): 12 s (24 k-points) and 29 s (80 k-points) on 16 vCPUs (AMD EPYC).", "Our DFT code, r²SCANh single point (16 atoms, 24 k-points): 13 s on 16 vCPUs (AMD EPYC).", "Our DFT code, r²SCANh DFPT permittivity and Born charges with their ground state (16 atoms, 24 k-points): 4.3 min on 16 vCPUs (Intel Xeon).", "Our DFT code, r²SCAN DFPT permittivity and Born charges with their ground state (16 atoms, 24 k-points): 52 s on 16 vCPUs (Intel Xeon).", "Our DFT code, r²SCAN DFPT permittivity and Born charges with their ground state (16 atoms, 80 k-points, further k-points of its own for the field's response): 20 s on 16 vCPUs (AMD EPYC).", "Together these used 4.9 vCPU-hours."]}}